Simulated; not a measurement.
{"formula": "UFe4Al8", "space_group": "I4/mmm", "property": "Bader charges", "method": {"name": "r²SCAN, with Bader's analysis of the density", "program": "our DFT code", "known_error": "In our tests on over 100 crystals, our DFT code's and VASP's mean charges of an element differed by 0.01 e in the median, and by about 0.3 e at most, in perchlorates, where our DFT code's match a calculation with all the electrons."}, "notes": ["Sites are numbered by element in the order of the structure's list, and are given only where an element's atoms differ by 0.05 e or more.", "A range is over the atoms of one site, which the magnetic order or its distortion makes unlike.", "A Bader charge is not an oxidation state: in a salt it's usually smaller, and in an alloy it also counts how the atoms share the space.", "Our own script averages the atoms' charges, and gives any maximum of the density on a bond between two like atoms of a non-metal or metalloid to those atoms.", "Electrons between the atoms, as in an electride, count as an atom's unless the density has a maximum there.", "The values leave out spin–orbit coupling.", "The remaining notes are on the crystal's structure and ground state.", "A partly filled 5f shell has several states in r²SCAN, and a calculation can end in one that is up to 0.1 eV per atom above the lowest, with another gap and another ranking of the magnetic orders. In our tests, r²SCAN's volumes for metals with moments on uranium ran from 4% too small to 7% too large.", "DFT can miss strong correlation in the 5f bands of uranium, so the real states at the Fermi level may be quite different.", "r²SCAN can give a metal moments that are too large, or that the real one lacks, and can choose the wrong order."], "caution": "The crystal's structure or ground state is in some doubt; see the notes after the results.", "structure": {"cell": {"a": 8.767, "c": 4.975}, "sites": [["U", "2a", 0, 0, 0], ["Fe", "8f", 0.25, 0.25, 0.25], ["Al", "8i", 0.3443, 0, 0], ["Al", "8j", 0.278, 0.5, 0]], "relaxed_in": "r²SCAN", "starting_structure": "a calculated one from the Materials Project"}, "values": {"mean_charges_e": {"U": 1.16, "Fe": -1.69, "Al": 0.7}, "charges_of_unlike_sites_e": {"Fe": {"from": -1.76, "to": -1.63}, "Al1": 0.55, "Al2": 0.85}, "mean_basin_volumes_Å3": {"U": 21.3, "Fe": 19.0, "Al": 11.8}}, "ground_state": {"method": "r²SCAN", "program": "our DFT code", "energy_above_hull_meV_per_atom": 0, "magnetic_order": "ferrimagnetic", "kind_of_order_is_decided_in_this_method": false}, "notes_on_the_results": {"notes": ["The remaining notes are on the crystal's structure and ground state.", "The ground state's moments on uranium are the spins alone, without the orbital moments that spin–orbit coupling brings. The real moments on uranium, and their order, may be quite different, and in many such metals they vanish.", "The magnetic order is undecided, since most of the net moment is that of U spins, alone or in chains or layers, on which the other spins' couplings largely cancel, and no order was obtained that differs only in that these alternate.", "In its magnetic order, a distortion strains the crystal by up to 0.9% and shifts atoms by up to 0.02 Å, which is averaged out in the structure that is given."]}, "run_times": {"this_property": ["Our DFT code, r²SCAN single point with Bader charges (13 atoms, 500 k-points, spin-polarised): 53 s on 16 vCPUs (AMD EPYC)."]}}